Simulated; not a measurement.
{"fragment": "CH2CHN(CH2)CH2", "formula": "C4H7N", "face": "NiSi₂(111)", "about": "Part of a network of reactions for the thermal atomic layer deposition of NiSi2 on itself. The slab was cut from the crystal at rev-vdW-DF2's lattice (a = 5.437 Å), and is 10.9 Å thick, with its lowest 50% of atoms held and Si outermost. In rev-vdW-DF2 it had the lowest surface energy of 18 endings of 9 low-index faces that aren't polar, each in its smallest cell, at chemical potentials midway between those of the film's equilibria with its two neighbouring solids. In rev-vdW-DF2's tests of this slab with Cl, CO and an adatom, a finer k-mesh than the energies' moved an energy of adsorption by up to 0.02 eV (2.5%), a wider cell (where the site was the same) by 0.009 eV (1.1%), and more held layers by 0.01 eV (1.2%), where the percentages are of those energies' mean size.", "method": "Plane-wave PAW DFT. rev-vdW-DF2 made the structures and vibrations, from starts that learned potentials proposed, and r²SCAN+rVV10, optB88-vdW and RPBE are single points on those structures. optB88-vdW is close kin to rev-vdW-DF2, so their agreement shows little, and RPBE has no dispersion, so it binds large fragments too weakly. A star marks what is adsorbed. Each fragment is alone in its cell on a clean face, where a film that grows is crowded and rough. Energies are electronic, with no zero-point energy unless they say so. The slab is Ni36Si72, with its lowest 54 atoms held, in a cell of 1.15 nm² by 27.5 Å, with a dipole correction. Its k-mesh is 2×2 shifted for structures and 3×3 shifted for energies, which are extrapolated from a Gaussian smearing of 0.2 eV. Each energy had a search for lower electronic states. rev-vdW-DF2's also tested for a magnet, and the other methods have spin only where it found one. Free molecules and solids were relaxed in rev-vdW-DF2 too, in cells and meshes of their own, and each method has one cutoff for them and the slab. Atoms count as bonded within 1.22 times the sum of their covalent radii plus 0.1 Å, and hollows of different stacking aren't told apart. Wavenumbers are with the slab held still, so by the reduced mass the stretch of a bond to one of its atoms is too low, by up to about half where that atom is much the lighter.", "search": "The learned potential PET-MAD relaxed 112 starts, which were made by docking it at random sites. It then tried 96 changes to the lowest. Another learned potential relaxed 144 more starts. DFT relaxed 2 of the proposed structures.", "known_errors": ["Against 9 binding energies of H, O and small molecules on Ru, Rh and Ir, derived from measurements, the mean absolute error was 0.33 eV (29% of the mean size) in rev-vdW-DF2, 0.49 (43%) in r²SCAN+rVV10, 0.33 (29%) in optB88-vdW and 0.29 (25%) in RPBE. In rev-vdW-DF2, all of them were too strong. RPBE's error is mostly that of NH₃ and two alkanes, which it binds too weakly or not at all. In rev-vdW-DF2, 7 differences between them of over 0.2 eV (0.61 on average) were 25% off, and 100% had the right sign. So rev-vdW-DF2 missed our pass mark (0.2 eV and 25%, with differences under 50% off and 85% right in sign). Trends between faces are barely tested. No measured case had a halogen, a precursor or a large ligand, or was on Mo or a compound.", "A random 75 early fragments were searched again, about three times as hard and from another seed. In rev-vdW-DF2 that found a state over 0.1 eV lower (3% of a mean formation energy) in 6 of them, by at most 0.8 eV. The larger ones among them had had about 50 to 65 starts on PET-MAD, where later ones have 112."], "first_starts_that_became_something_else_on_PET-MAD": {"cyclo[CH2CH2N(CHCH2)]*": 4}, "formation_energy_eV": {"reaction": "4 CH4(g) + NH3(g) → CH2CHN(CH2)CH2* + 6 H2(g)", "rev-vdW-DF2": 3.54, "r²SCAN+rVV10": 3.88, "optB88-vdW": 3.48, "RPBE": 5.25, "range": "1.77 eV, 44% of their mean size (0.40 eV without RPBE)", "signs": "agree"}, "in_rev-vdW-DF2": {"bonded": "C to 1 Si (×3)", "bonds_to_the_slab_Å": {"C1–Si(s)": [2.04], "C7–Si(s)": [2.01], "C10–Si(s)": [1.99]}, "own_bonds_Å": {"C1–C4": 1.43, "C4–N6": 1.32, "N6–C7": 1.46, "N6–C10": 1.47}, "bader_charge_e": -1.18, "bader_charges_e": {"C1": -0.45, "C4": 0.51, "N6": -1.12, "C7": -0.21, "C10": -0.24}, "work_function_eV": {"clean": 4.74, "with_it": 3.8}, "largest_move_of_a_slab_atom_Å": 0.23, "poses_and_their_eV_above_it_on_the_structures_mesh": [["C to 1 Si (×3)", 0.0], ["C to 1 Si (×3)", 0.08]], "structure_Å": "C1 0.00 0.00 1.97; H2 0.98 -0.19 2.44; H3 -0.68 -0.86 2.06; C4 -0.54 1.30 2.23; H5 0.16 2.14 2.32; N6 -1.81 1.67 2.18; C7 -2.91 0.72 1.99; H8 -3.81 1.15 2.46; H9 -2.66 -0.23 2.48; C10 -2.08 3.09 1.91; H11 -3.14 3.31 2.11; H12 -1.45 3.70 2.57; Si(s) 0.33 0.19 -0.03; Si(s) -3.37 0.32 0.07; Si(s) -1.65 3.49 0.02"}, "run_times": ["a search for a fragment's poses with the learned potential PET-MAD (120 atoms): 960 s on 16 vCPUs (Intel Xeon).", "relaxations with a learned potential, and not DFT (120 atoms): 28 s on one shared H100.", "rev-vdW-DF2 relaxation of a slab, 3 runs (108 to 120 atoms): 33 to 221 s each on 16 vCPUs (AMD EPYC, Intel Xeon).", "rev-vdW-DF2 single point on a slab, with a search for lower electronic states, 3 runs (108 to 120 atoms): 26 to 1,133 s each on 16 vCPUs (AMD EPYC, Intel Xeon).", "r²SCAN+rVV10 single point on a slab, with a search for lower electronic states, 2 runs (108 to 120 atoms): 128 to 171 s each on 16 vCPUs (AMD EPYC).", "optB88-vdW single point on a slab, with a search for lower electronic states, 2 runs (108 to 120 atoms): 47 to 63 s each on 16 vCPUs (AMD EPYC).", "RPBE single point on a slab, with a search for lower electronic states, 2 runs (108 to 120 atoms): 45 to 56 s each on 16 vCPUs (AMD EPYC).", "rev-vdW-DF2 force constants of an adsorbate by finite differences in the DFT code, 2 runs (120 atoms): 596 to 669 s each on 16 vCPUs (AMD EPYC)."]}